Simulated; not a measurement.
{"step": "MoCl* → Mo* + Cl*", "face": "tetragonal MoSi₂(112)", "about": "Part of a network of reactions for the thermal atomic layer deposition of MoSi2 on itself. The slab was cut from the crystal at rev-vdW-DF2's lattice (a = 3.215, c = 7.867 Å), and is 8.3 Å thick, with its lowest 57% of atoms held and Si outermost. In rev-vdW-DF2 it had the lowest surface energy of 19 endings of 9 low-index faces that aren't polar, each in its smallest cell, at chemical potentials midway between those of the film's equilibria with its two neighbouring solids. In rev-vdW-DF2's tests of this slab with Cl, CO and an adatom, a finer k-mesh than the energies' moved an energy of adsorption by up to 0.02 eV (1.8%), a wider cell (where the site was the same) by 0.03 eV (2.3%), and more held layers by 0.09 eV (7.4%), where the percentages are of those energies' mean size. Its outer atoms shift off their symmetric places, in patterns that lie within 0.02 eV a cell of one another. The film is taken to be this form of the crystal, though it may grow in another, or be amorphous.", "method": "Plane-wave PAW DFT in our DFT code. rev-vdW-DF2 made the structures and vibrations, from starts that learned potentials proposed, and r²SCAN+rVV10, optB88-vdW and RPBE are single points on those structures. optB88-vdW is close kin to rev-vdW-DF2, so their agreement shows little, and RPBE has no dispersion, so it binds large fragments too weakly. A star marks what is adsorbed. Each fragment is alone in its cell on a clean face, where a film that grows is crowded and rough. Energies are electronic, with no zero-point energy unless they say so. The slab is Mo24Si60, with its lowest 48 atoms held, in a cell of 1.24 nm² by 25 Å, with a dipole correction. Its k-mesh is 2×2 shifted for structures and 3×3 for energies, which are extrapolated from a Gaussian smearing of 0.2 eV. Each energy had a search for lower electronic states. rev-vdW-DF2's also tested for a magnet, and the other methods have spin only where it found one. Wavenumbers are with the slab held still, so by the reduced mass the stretch of a bond to one of its atoms is too low, by up to about half where that atom is much the lighter. Reactants and products are each at their lowest found, and apart, from runs that aren't among those timed here. Atoms count as bonded within 1.22 times the sum of their covalent radii plus 0.1 Å, and hollows of different stacking aren't told apart.", "search": "The learned potential PET-MAD began 18 scans and 40 guesses with the bonds half made, and refined the lowest, which it also tried at 24 other places. Another learned potential climbed from 32 copies of the lowest tops. DFT tried 1 of the lowest paths, and a lower one may exist. Moves between sites and conformers are taken to be faster than the step. One calculator jumped between all these structures, which is the likely cause of any warning on its trajectory's energy.", "known_errors": ["Against 15 barriers of small molecules on Ru, Rh, Ir and NiAl, derived from measurements (three are those of functionals that match molecular beams, one of them RPBE), the mean absolute error was 0.41 eV (46% of the mean size) in rev-vdW-DF2, 0.50 (55%) in r²SCAN+rVV10, 0.35 (39%) in optB88-vdW and 0.16 (18%) in RPBE. On average rev-vdW-DF2 put the 7 from the gas 0.56 eV (77%) too low, the 5 splittings on the surface 0.29 eV (31%) too low and the 3 recombinations 0.28 eV (22%) too high. In rev-vdW-DF2, 29 differences between them of over 0.2 eV (0.87 on average) were 58% off, and 86% had the right sign. So rev-vdW-DF2 missed our pass mark (0.2 eV and 25%, with differences under 50% off and 85% right in sign). RPBE met it. Trends between faces are barely tested. No measured case had a halogen, a precursor or a large ligand, or was on Mo or a silicide.", "In all 26 whole reactions that were checked against tabulated enthalpies (of metal halides, carbonyls and RuO₄), all four methods put the way from the gaseous precursor to the film too far uphill, by a mean 1.6 to 1.9 eV a molecule (47% to 57% of the mean size). Their spread doesn't show this error, and how it's shared among the steps is unknown.", "A random 162 steps were searched again on PET-MAD alone, about three times as hard and from another seed. In rev-vdW-DF2 its top was over 0.1 eV lower (about 14% of a typical barrier) in 24, and that much higher in 11. Only 10 of the lower ones were converged saddles that lead to the products, and those were at most 0.5 eV lower.", "As a test of the program alone, VASP made r²SCAN+rVV10 single points on the same structures for 1099 steps of smaller fragments without spin. Its barriers differed from our DFT code's by a mean 0.004 eV (0.6% of their mean size), and by at most 0.03."], "outcome": "The top is a saddle that was converged on DFT's forces, with a negative curvature along its mode. DFT relaxations from its two sides gave the structures before and after it. Those could stop at 0.05 eV/Å, so either may be a shelf and no true minimum.", "top_above_the_reactants_eV": {"rev-vdW-DF2": 1.07, "r²SCAN+rVV10": 1.17, "optB88-vdW": 1.07, "RPBE": 1.15, "range": "0.10 eV, 9% of their mean size (0.10 eV without RPBE)"}, "reaction_energy_eV": {"rev-vdW-DF2": 0.62, "r²SCAN+rVV10": 0.63, "optB88-vdW": 0.62, "RPBE": 0.61, "range": "0.02 eV, 3% of their mean size (0.01 eV without RPBE)", "signs": "agree"}, "rates": {"about": "By transition-state theory, at kT/h over the highest in free energy of the top and the two sides, with no tunnelling, diffusion or count of equivalent paths. Where two fragments meet, a constant is per site, and is to be multiplied by both coverages. The adsorbate's atoms vibrate harmonically on a rigid slab, with imaginary modes and those under 50 cm⁻¹ raised to that, which understates the entropy of what is loosely bound.", "°C": [200, 300, 400], "forward": {"rev-vdW-DF2_zero_point_change_to_the_top_eV": -0.01, "rev-vdW-DF2_prefactor_over_the_top_at_300_°C_per_s": "1.5e+12", "log10_rate_constant_per_s": {"rev-vdW-DF2": [1.0, 2.9, 4.3], "r²SCAN+rVV10": [-0.2, 2.0, 3.5], "optB88-vdW": [1.0, 2.9, 4.3], "RPBE": [0.1, 2.2, 3.7], "range": [1.2, 0.9, 0.8], "range_without_RPBE": [1.2, 0.9, 0.8]}}, "backward": {"rev-vdW-DF2_zero_point_change_to_the_top_eV": -0.01, "rev-vdW-DF2_prefactor_over_the_top_at_300_°C_per_s": "2.9e+12", "log10_rate_constant_per_s": {"rev-vdW-DF2": [7.9, 8.7, 9.3], "r²SCAN+rVV10": [6.8, 7.8, 8.5], "optB88-vdW": [7.9, 8.7, 9.3], "RPBE": [6.9, 7.9, 8.6], "range": [1.1, 0.9, 0.8], "range_without_RPBE": [1.1, 0.9, 0.8]}}}, "in_rev-vdW-DF2": {"apart": {"MoCl*": "Mo to 2 Mo and 5 Si", "Mo*": "Mo to 2 Mo and 5 Si", "Cl*": "Cl to 1 Si"}, "along_the_path": {"before": {"eV_against_the_top_on_the_structures_mesh": -1.04, "parting_Mo1–Cl2_Å": 2.28, "bonded": "Mo to 2 Mo and 5 Si"}, "top": {"eV_against_the_top_on_the_structures_mesh": 0.0, "parting_Mo1–Cl2_Å": 2.97, "bonded": "Mo to 2 Mo and 5 Si; Cl to 1 Si"}, "after": {"eV_against_the_top_on_the_structures_mesh": -0.39, "parting_Mo1–Cl2_Å": 4.55, "bonded": "Mo to 2 Mo and 5 Si; Cl to 1 Si"}}, "at_the_top": {"bonds_to_the_slab_Å": {"Mo1–Si(s)": [2.47, 2.47, 2.5, 2.54, 2.6], "Mo1–Mo(s)": [3.1, 3.26], "Cl2–Si(s)": [2.4]}, "own_bonds_Å": {"Mo1–Cl2": 2.97}, "bader_charge_e": -0.4, "bader_charges_e": {"Mo1": 0.24, "Cl2": -0.64}, "work_function_eV": {"clean": 4.58, "with_it": 4.76}, "d_band_centre_of_the_bonded_atoms_when_clean_eV": -0.28, "largest_move_of_a_slab_atom_Å": 0.48, "wavenumbers_cm-1": "97i 79 150 171 190 211", "structure_Å": "Mo1 0.00 0.00 0.73; Cl2 2.52 0.60 2.18; Si(s) -0.14 0.04 -1.77; Mo(s) 2.29 -0.74 -1.22; Mo(s) -0.93 2.49 -1.16; Si(s) 1.41 1.65 -0.46; Si(s) -1.70 -1.57 -0.46; Si(s) 0.71 -2.28 0.08; Si(s) -2.33 0.78 0.11; Si(s) 3.70 1.01 0.13"}}, "run_times": ["a search for a fragment's poses with the learned potential PET-MAD (86 atoms): 152 s on 16 vCPUs (AMD EPYC).", "a search for a step's saddles with the learned potential PET-MAD (86 atoms): 826 s on 16 vCPUs (AMD EPYC).", "rev-vdW-DF2 search for a saddle and its ends in our DFT code, with the learned potential PET-MAD choosing the steps (86 atoms): 421 s on 16 vCPUs (AMD EPYC).", "rev-vdW-DF2 relaxation of a slab in our DFT code (84 atoms): 23 s on 16 vCPUs (AMD EPYC).", "rev-vdW-DF2 single point on a slab in our DFT code, with a search for lower electronic states, 3 runs (84 to 86 atoms): 16 to 318 s each on 16 vCPUs (AMD EPYC).", "r²SCAN+rVV10 single point on a slab in our DFT code, with a search for lower electronic states, 2 runs (84 to 86 atoms): 92 to 163 s each on 16 vCPUs (AMD EPYC).", "optB88-vdW single point on a slab in our DFT code, with a search for lower electronic states, 2 runs (84 to 86 atoms): 29 to 51 s each on 16 vCPUs (AMD EPYC).", "RPBE single point on a slab in our DFT code, with a search for lower electronic states, 2 runs (84 to 86 atoms): 28 to 41 s each on 16 vCPUs (AMD EPYC).", "searches for saddles and their ends with a learned potential, and not DFT (86 atoms): 34 s on one shared H100.", "rev-vdW-DF2 force constants of an adsorbate by finite differences in our DFT code (86 atoms): 128 s on 16 vCPUs (AMD EPYC)."]}